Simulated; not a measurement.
{"formula": "K2C2O4·H2O", "space_group": "C2/c", "property": "elastic stiffness", "method": {"name": "r²SCAN, from the stresses under strains of about 1% with the atoms relaxed, at 0 K", "program": "dft", "known_error": "In our tests of r²SCAN on semiconductors and insulators without moments, the bulk modulus was typically 6% from the measured one (167 crystals), and the shear modulus 4%, mostly too high (57)."}, "notes": ["The constants are the independent ones, in Voigt's notation, with x along a and y in the plane of a and b.", "The first three moduli are a polycrystal's, as Hill's means of Reuss's and Voigt's bounds, and they give the sound speeds and the Debye temperature. The hydrostatic bulk modulus is a single crystal's, in the limit of zero pressure. The minimum conductivity is Cahill's estimate of what vibrations alone would carry in the same solid fully disordered, at high temperature, and isn't the crystal's.", "An elastically stable crystal can still have unstable vibrations.", "The remaining notes are on the crystal's structure and ground state.", "The gap in r²SCAN is typically 20 to 30% too narrow, by our tests."], "values": {"bulk_modulus_GPa": 26.6, "shear_modulus_GPa": 11.4, "young_modulus_GPa": 29.9, "poisson_ratio": 0.31, "elastically_stable": true, "elastic_constants_GPa": {"C11": 34.8, "C12": 25.2, "C13": 19.5, "C22": 39.9, "C23": 19.1, "C33": 47.5, "C44": 12.8, "C55": 14.7, "C66": 16.6, "C15": -3.9, "C25": -8.4, "C35": -5.1, "C46": -6.2}, "density_g_per_cm3": 2.2, "hydrostatic_bulk_modulus_GPa": 25.4, "bulk_modulus_bounds_GPa": [25.4, 27.8], "shear_modulus_bounds_GPa": [10.0, 12.7], "universal_anisotropy_index": 1.4, "bulk_over_shear_modulus": 2.34, "young_moduli_along_x_y_z_GPa": [17.2, 19.1, 35.2], "linear_compressibilities_along_x_y_z_per_TPa": [13.9, 14.2, 11.3], "longitudinal_sound_speed_km_per_s": 4.36, "transverse_sound_speed_km_per_s": 2.28, "mean_sound_speed_km_per_s": 2.55, "debye_temperature_K": 325, "minimum_lattice_thermal_conductivity_W_per_m_K": 0.91}, "structure": {"cell": {"a": 8.907, "b": 6.318, "c": 10.511, "beta": 109.75}, "sites": [["K", "8f", 0.1365, 0.1603, 0.1346], ["H", "8f", 0.0354, 0.4168, 0.691], ["C", "8f", 0.2302, 0.3244, 0.5523], ["O", "4e", 0, 0.4891, 0.25], ["O", "8f", 0.1167, 0.2665, 0.5904], ["O", "8f", 0.1857, 0.0139, 0.4084]], "relaxed_in": "r²SCAN", "starting_structure": "a calculated one from the Materials Project"}, "ground_state": {"method": "r²SCAN", "program": "dft", "energy_above_hull_meV_per_atom": 46, "magnetic_order": "none"}, "run_times": {"this_property": ["r²SCAN relaxation in a fixed cell for the elastic constants, 9 runs (22 atoms, 72 k-points): from 12 s (4 steps) to 30 s (6 steps) on 16 vCPUs, summing to 2.6 min."]}}